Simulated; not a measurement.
{"formula": "La2InF2", "space_group": "I4/mmm", "property": "electric field gradients and quadrupole couplings", "method": {"name": "r²SCAN", "program": "dft", "known_error": "In our tests on 74 crystals, 83 quadrupole couplings of various elements lay typically 10% from the measured ones, and within 25% four times in five, though small ones can be far off."}, "notes": ["The gradients are for atoms at rest. Vzz is the tensor's principal value of largest size. A coupling is the size of eQVzz/h, for the isotope's tabulated quadrupole moment Q (Stone, IAEA, INDC(NDS)-0833, 2021).", "Spin–orbit coupling is left out, which can move the gradients at and beside In. In our tests it moved some heavy elements' by next to nothing, and Bi's in Bi₂Se₃ by over half."], "caution": "Some of these results are doubtful; see the notes after them.", "values": {"sites": {"La": {"Vzz_1e21_V_per_m2": -2.26, "asymmetry": 0.0, "isotope": "139La", "quadrupole_coupling_size_MHz": 11.3, "highest_NQR_line_MHz": 2.41}, "In": {"Vzz_1e21_V_per_m2": -14.1, "asymmetry": 0.0, "Vzz_axis": "along c", "isotope": "115In", "quadrupole_coupling_size_MHz": 263, "highest_NQR_line_MHz": 43.9}, "F": {"Vzz_1e21_V_per_m2": 1.45, "asymmetry": 0.0}}}, "structure": {"cell": {"a": 3.966, "c": 14.385}, "sites": [["La", "4e", 0, 0, 0.3614], ["In", "2a", 0, 0, 0], ["F", "4d", 0, 0.5, 0.25]], "relaxed_in": "r²SCAN", "starting_structure": "a calculated one from the Alexandria database"}, "ground_state": {"method": "r²SCAN", "program": "dft", "energy_above_hull_meV_per_atom": 28, "magnetic_order": "none"}, "notes_on_the_results": {"notes": ["By Löwdin's projections, In's p orbital along the axis of Vzz holds 1.02 electrons, and the two across it 0.77 each on average. These counts move charge from anions to cations, so they compare only between sites with like neighbours, and to about 0.03 electron. In our tests such counts followed large changes of a gradient, but not always those of about 10%.", "At La and F, a coarser mesh of k-points may change the gradient by up to a quarter, or by 0.04 × 10²¹ V/m² where it is small."]}, "run_times": {"this_property": ["r²SCAN single point with electric field gradients (5 atoms, 3,888 k-points): 12 s on 16 vCPUs (AMD EPYC).", "r²SCAN single point with electric field gradients (5 atoms, 1,728 k-points): 27 s on 4 vCPUs (Intel Xeon).", "r²SCAN single point (5 atoms, 800 k-points): 22 s on 4 vCPUs (Intel Xeon).", "Together these used 6.5 vCPU-minutes."]}}